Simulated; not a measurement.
{"formula": "Li3BiMg2O6", "space_group": "C2/m", "property": "Bader charges", "method": {"name": "r²SCAN, with Bader's analysis of the density", "program": "our DFT code", "known_error": "In our tests on over 100 crystals, our DFT code's and VASP's mean charges of an element differed by 0.01 e in the median, and by about 0.3 e at most, in perchlorates, where our DFT code's match a calculation with all the electrons."}, "notes": ["A Bader charge is not an oxidation state: in a salt it's usually smaller, and in an alloy it also counts how the atoms share the space.", "Our own script averages the atoms' charges, and gives any maximum of the density on a bond between two like atoms of a non-metal or metalloid to those atoms.", "The values leave out spin–orbit coupling.", "The remaining notes are on the crystal's structure and ground state.", "The gap in r²SCAN is typically 20 to 30% too narrow, by our tests."], "structure": {"cell": {"a": 5.286, "b": 9.17, "c": 5.218, "beta": 109.47}, "sites": [["Li", "2a", 0, 0, 0], ["Li", "4g", 0, 0.3242, 0], ["Bi", "2d", 0, 0.5, 0.5], ["Mg", "4h", 0, 0.1664, 0.5], ["O", "4i", 0.2444, 0, 0.7321], ["O", "8j", 0.2433, 0.3336, 0.7347]], "relaxed_in": "r²SCAN", "starting_structure": "a calculated one from the Open Quantum Materials Database"}, "values": {"mean_charges_e": {"Li": 0.91, "Bi": 2.52, "Mg": 1.74, "O": -1.46}, "mean_basin_volumes_Å3": {"Li": 3.1, "Bi": 12.0, "Mg": 4.5, "O": 14.8}}, "ground_state": {"method": "r²SCAN", "program": "our DFT code", "energy_above_hull_meV_per_atom": 0, "magnetic_order": "none"}, "run_times": {"this_property": ["Our DFT code, r²SCAN single point with Bader charges (12 atoms, 288 k-points): 22 s on 4 vCPUs (Intel Xeon)."]}}